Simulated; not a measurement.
{"formula": "ZrTa2", "space_group": "P6_3/mmc", "property": "orbital make-up of the electronic states", "method": {"name": "r²SCAN, with Löwdin's projections of the states", "program": "our DFT code", "known_error": "In our tests on 61 crystals, our DFT code and VASP agreed within 0.05 eV on a centre and 1 point on a share nine times in ten, but another choice of orbitals often changes a share by 10 to 60% of itself, and typically moves a centre by 0.1 eV, or by 0.3 for an early metal's d and 0.7 for a metal's p."}, "notes": ["Our DFT code projects the states on free atoms' orbitals, made orthogonal by Löwdin's method, and our own script averages over energy, so counts and shares are approximate.", "A shell's centre is the mean energy of the middle 80% of its filled states, over all its element's atoms, and its marks are the means around their 10% and 90% points. Its count includes its share of the bonds, so a formally empty shell has one too.", "Energies are from the Fermi level, and states are counted down to −17 eV. A shell may have gaps between its marks, so its centre is a mean and needn't be a level. Weight in a distant band can pull a mark far out, and the centre too.", "Densities of states are of both spins, and are converged to about 5%, except beside narrow peaks and in dips. Those at the Fermi level are averaged over about 0.1 eV, so beside a steep edge they take in its tail.", "The rest of the states lies in shells that aren't named, such as most elements' outer s, or in no orbital, as between the atoms. Most metals' empty p shells aren't projected on, so their neighbours' counts and shares take in part of that weight.", "These states are calculated without spin–orbit coupling, which would split Ta 5d."], "structure": {"cell": {"a": 5.573, "c": 8.943}, "sites": [["Zr", "4f", "1/3", "2/3", 0.0634], ["Ta", "2a", 0, 0, 0], ["Ta", "6h", 0.8296, 0.6592, 0.25]], "relaxed_in": "r²SCAN", "starting_structure": "a calculated one from the Open Quantum Materials Database"}, "values": {"filled_shells": {"Zr 4d": {"electrons_per_atom": 3.0, "centre_eV": -1.11, "lower_mark_eV": -3.2, "upper_mark_eV": -0.2}, "Ta 5d": {"electrons_per_atom": 4.1, "centre_eV": -1.49, "lower_mark_eV": -3.3, "upper_mark_eV": -0.3}}, "states_at_the_fermi_level_per_eV_per_atom": 1.54, "mean_states_per_eV_per_atom_in_ranges_from_the_fermi_level": {"−1.5 to 0 eV": 1.61, "−0.3 to 0 eV": 1.71, "0 to 0.3 eV": 1.2, "0 to 1.5 eV": 0.61}, "shares_at_the_fermi_level_percent": {"Ta 5d": 48, "Zr 4d": 36, "the rest": 17}, "states_at_the_fermi_level_per_eV_per_atom_of_its_element": {"Zr 4d": 1.64, "Ta 5d": 1.11}}, "ground_state": {"method": "r²SCAN", "program": "our DFT code", "energy_above_hull_meV_per_atom": 62, "magnetic_order": "none"}, "notes_on_the_results": {"notes": ["Within 1.5 eV of the Fermi level the density of states, per eV and atom and averaged over about 0.1 eV, is highest (2.35) at −0.45 eV. It stays above half of that from −1.23 to +0.18 eV. Within 1.5 eV of the Fermi level it is lowest (0.36) at +0.80 eV."]}, "run_times": {"this_property": ["Our DFT code, r²SCAN single point with density of states (12 atoms, 256 k-points, 1,568-point k-mesh for the density of states): 20 s on 16 vCPUs (AMD EPYC)."]}}